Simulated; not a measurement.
{"formula": "Mg3CdTe4", "space_group": "P-43m", "property": "relaxed structure and formation energy", "method": {"name": "r²SCAN+rVV10", "program": "dft", "known_error": "On compounds with a large volume per atom in our tests, it missed measured formation enthalpies by 0.06 eV per atom and volumes by 1.7% on average. Its competing phases and elements may have used one too. Put on one zero, their energies agreed within 0.13 meV per atom in nine of ten, but about one magnetic run in fifty ended in another state."}, "notes": ["A learned potential took the relaxation's first steps, and DFT finished it. No distortion of lower symmetry was looked for, except any that an order of spins or orbitals brings, so the crystal may be unstable against one.", "The values with spin–orbit coupling rest on a further run, with no atom moved. All the others leave it out.", "The hull is built from a list of measured and predicted phases of these elements, in the same method. Most of those were relaxed by a learned potential and then loosely by DFT, which in a few left the potential's cell as it was.", "The formation energy is relative to hcp Mg, hcp Cd and trigonal Te.", "Our list of phases has no other structure of this formula, so none was compared.", "The gap in r²SCAN+rVV10 is typically 20 to 30% too narrow, by our tests.", "With spin–orbit coupling a gap in r²SCAN+rVV10 is usually too narrow, so it needn't be nearer the real one than the gap without."], "structure": {"cell": {"a": 6.458}, "sites": [["Mg", "3c", 0, 0.5, 0.5], ["Cd", "1a", 0, 0, 0], ["Te", "4e", 0.253, 0.253, 0.253]], "relaxed_in": "r²SCAN+rVV10", "before_relaxation": {"source": "an ordered model of a disordered alloy, made by putting other elements into a structure from the Materials Project or the Crystallography Open Database and relaxing it with the learned potential PET-OMat", "space_group": "P-43m", "cell": {"a": 6.544}, "sites": [["Mg", "3c", 0, 0.5, 0.5], ["Cd", "1a", 0, 0, 0], ["Te", "4e", 0.2535, 0.2535, 0.2535]]}}, "values": {"formation_energy_eV_per_atom": -0.899, "energy_above_hull_meV_per_atom": 2, "cohesive_energy_eV_per_atom": 3.0, "band_gap_eV": 2.41, "gap_is_direct": true, "least_direct_gap_eV": 2.41, "density_g_per_cm3": 4.29, "volume_Å3_per_atom": 33.67, "magnetic_order": "none", "formation_energy_with_spin_orbit_eV_per_atom": -0.89, "band_gap_with_spin_orbit_eV": 2.15, "least_direct_gap_with_spin_orbit_eV": 2.15, "dimensions_of_bonding": 3, "is_polar": false, "nearest_neighbours_Å": {"Mg–Te": 2.79, "Cd–Te": 2.83}, "neighbours": {"Mg": "4 Te at 2.79 Å [MgTe₄ tetrahedron]", "Cd": "4 Te at 2.83 Å [CdTe₄ tetrahedron]", "Te": "3 Mg at 2.79 Å and 1 Cd at 2.83 Å"}, "lowest_mixture_of_other_formulas": [{"formula": "MgTe", "space_group": "P6_3mc", "share_of_atoms": 0.75, "formation_energy_eV_per_atom": -1.029, "structure_is_from": "the Materials Project"}, {"formula": "CdTe", "space_group": "F-43m", "share_of_atoms": 0.25, "formation_energy_eV_per_atom": -0.517, "structure_is_from": "the Materials Project"}], "energy_above_that_mixture_meV_per_atom": 2}, "measured": ["Measured on Mg3CdTe4 (alloy, F-43m): band gap 2.8 eV (film)."], "notes_on_the_results": {"notes": ["Through its 4 Te, Mg shares corners with 8 Mg (Mg–Te–Mg 110°) and 4 Cd. Through its 4 Te, Cd shares corners with 12 Mg.", "The relaxed crystal is itself among the listed phases, one from Alexandria.", "No moments survive from a start with parallel spins.", "The band gap is direct, at Γ."]}, "run_times": {"relaxation_and_ground_state": ["The learned potential PET-MAD, first guess at the structure, which DFT may not use (8 atoms): 9 s on 4 vCPUs (Intel Xeon).", "r²SCAN+rVV10 single point, 3 runs (8 atoms): from 6 s (3×3×3 k-mesh) to 13 s (128 k-points) on 4 vCPUs, summing to 27 s.", "r²SCAN+rVV10 relaxation (8 atoms, 32 k-points, 4 steps): 7 s on 4 vCPUs (Intel Xeon 6975P-C).", "r²SCAN+rVV10 single point with band energies, 2 runs (8 atoms, 32 k-points): 6 s (bands at 19 k-points) and 6 s (bands at 2 k-points) on 4 vCPUs.", "r²SCAN+rVV10+SOC single point with band energies, 2 runs (8 atoms, 3×3×3 k-mesh): 14 s (with a search for the band edges over many further k-points) and 21 s (bands at 7 k-points) on 4 vCPUs (Intel Xeon 6975P-C).", "Together these used 6.0 vCPU-minutes."]}}